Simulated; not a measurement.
{"formula": "CsCuC2", "space_group": "P4_2/mmc", "property": "lattice thermal conductivity", "of": {"temperature_K": 300}, "method": {"name": "the phonons' Boltzmann equation with three-phonon, four-phonon and isotope scattering, and wave-like tunnelling between branches, on forces from r²SCAN", "program": "The DFT code, phono3py 4.13 and FourPhonon 1.3, with our own scripts for the force constants", "known_error": "In our tests near 300 K, some in PBEsol, crystals that were too anharmonic for this method or had imaginary modes came out at 0.3 to 4 times the measured value."}, "notes": ["The crystal is taken as perfectly ordered, and any mixing of its elements on one kind of site, as in a solid solution, would usually lower the conductivity, and greatly if their masses differ widely.", "Wavevectors q are in the reciprocal axes of the conventional cell.", "The remaining notes are on the crystal's structure and ground state.", "In an intermetallic compound, boride, carbide or silicide of a transition metal, the gap in r²SCAN can be too wide as well as too narrow."], "caution": "Some of these results are doubtful; see the notes after them.", "structure": {"cell": {"a": 4.906, "c": 9.311}, "sites": [["Cs", "2e", 0, 0, 0.25], ["Cu", "2b", 0.5, 0.5, 0], ["C", "4k", 0.1271, 0.5, 0.5]], "relaxed_in": "r²SCAN", "starting_structure": "a calculated one from the Materials Cloud three-dimensional crystals database, as copied in the data set Massive Atomic Diversity"}, "values": {"conductivity_W_per_m_K": null}, "ground_state": {"method": "r²SCAN", "program": "dft", "energy_above_hull_meV_per_atom": 265, "magnetic_order": "none"}, "notes_on_the_results": {"notes": ["The conductivity isn't settled, since the calculation gives its phonons a mean width of 9.9% of their frequencies, which is too wide for the method, whose limit is 8%. That width may be the method's error, since the crystal has stiff bonds, with phonons up to 1981 cm⁻¹, and where such bonds swing, as in a molecular ion, this method can overstate four-phonon scattering. Without four-phonon scattering, whose calculated rates are unsure once they are so high, the mean width would be 2.5%. The fitted force constants give no imaginary phonon.", "The solution itself came to 4.18 W/(m K), as a mean over directions. That and the figures below may be far off, and count as no values. In our tests, crystals that were too anharmonic mostly came out at 0.4 to 0.9 times their measured conductivities, but CuI at 4 times. The force constants were fitted to the forces in 90 randomly displaced supercells, with Born charges found by perturbation theory with r²SCAN.", "By direction, the solution came to 5.97 W/(m K) in the plane of a and b, and 0.61 along c.", "The heat capacity is 1.19 MJ/(m³ K). In displacements as large as classical thermal motion's, the cubic forces are 17% of the harmonic ones. The strongest bonds set that figure, which says little of a loosely held atom. Over all the modes, most of which carry little heat, the phonons' widths are on average 9.9% of their frequencies, and would be 2.5% without four-phonon scattering. Four-phonon collisions make 30% of the scattering of those that carry the heat.", "Half of the heat is carried by phonons below 81 cm⁻¹, and nine tenths below 270, in a spectrum that reaches 1981 and whose widest gap runs from 661 to 1961. Half is carried by free paths of over 8.5 nm, in modes that hold 5.7% of the heat capacity. Half is carried by phonons that are faster than 9.1 km/s, and half by those that live longer than 1.7 ps. These medians follow whichever modes still carry the heat, so more scattering can raise them. Those figures are of the mean over directions. In the worst one, half of the heat is carried by modes that hold 0.32% of the heat capacity, and the carriers' velocities have a median component that way of 1.0 km/s, and their lifetimes a median of 14 ps. In the best, those are 1.4%, 9.3 km/s and 1.7 ps.", "By frequency, 58% of the heat is carried below 100 cm⁻¹, and from there, in steps of 50 cm⁻¹, the shares are 0, 13, 14 and 11%, with 4% above 300. By branch, counted from the lowest at each wavevector, the first 6 carry 4, 5, 4, 2, 1 and 1%, and the other 18 together 84%.", "These are the 8 modes with the largest shares of the heat on this mesh of 1,183 wavevectors, each with its number of equivalent wavevectors, its frequency, speed and lifetime, and their joint share: branch 10 at q = (6/13, 1/13, 1/7), ×16, 81 cm⁻¹, 14 km/s, 1.9 ps, 2.7%; branch 10 at q = (4/13, 1/13, 3/7), ×16, 81 cm⁻¹, 13 km/s, 2.0 ps, 2.6%; branch 10 at q = (6/13, 1/13, 2/7), ×16, 80 cm⁻¹, 14 km/s, 1.8 ps, 2.6%; branch 10 at q = (5/13, 1/13, 3/7), ×16, 80 cm⁻¹, 13 km/s, 1.9 ps, 2.6%; branch 10 at q = (4/13, 1/13, 2/7), ×16, 81 cm⁻¹, 13 km/s, 1.9 ps, 2.5%; branch 10 at q = (6/13, 1/13, 3/7), ×16, 80 cm⁻¹, 14 km/s, 1.8 ps, 2.5%; branch 10 at q = (4/13, 1/13, 1/7), ×16, 81 cm⁻¹, 13 km/s, 1.9 ps, 2.5%; branch 10 at q = (5/13, 1/13, 2/7), ×16, 81 cm⁻¹, 13 km/s, 1.8 ps, 2.4%. The modes nearest Γ also stand for the longer waves that the mesh misses, so their shares, and those of the lowest frequencies, depend on the mesh. The four-phonon rates are sampled at random, so the lifetime and share of a mode that is scattered mostly that way can be far off.", "It would be 62% higher without four-phonon scattering, 2% higher with one isotope of each element, and 5% lower by relaxation times, which treat every collision as resisting the flow. The rise without four-phonon scattering is more than those collisions' share suggests, partly since it rests on modes with little other scattering, which are sampled coarsely. Tunnelling between modes gives 16% of it, or 0.68 W/(m K), which is left out of the shares of the heat above. In grains of 100 nm, whose walls scatter every phonon, it is 3.74 W/(m K), or 89% as much. That includes 0.65 W/(m K) of tunnelling, which was calculated again with the walls' scattering added to the modes' widths. Of the heat in those grains, tunnelling aside, half is carried below 81 cm⁻¹ and nine tenths below 270, and the lowest three branches carry 11%. With tunnelling, the conductivity within such a grain is 5.39 W/(m K) along a, 5.39 along b and 0.45 along c. Tunnelling isn't calculated again for the mean values without four-phonon scattering and with one isotope of each element, but is held at 0.68 W/(m K).", "By the fitted force constants, the lowest optical mode at Γ is 29 cm⁻¹, moving the atoms mostly perpendicular to c, with 63% of its kinetic energy on Cu, 24% on C and 13% on Cs; and the lowest mode of the waves that double the cell, at Z, is 11 cm⁻¹, moving the atoms mostly perpendicular to c, with 74% of its kinetic energy on Cs and 19% on Cu. Under 40 cm⁻¹ the fit can be off by tens of cm⁻¹, and can hide a weak instability. A mode can be low because its atoms are heavy, so these shares needn't show which atom is held most loosely.", "At 300 K its phonons are strongly damped. Heat then also shifts their frequencies, which is left out, and can change the value by a third or more. The widths and the four-phonon share may be too high, and the conductivity too low, since the crystal has stiff bonds, with phonons up to 1981 cm⁻¹, and where such bonds swing, as in a molecular ion, this method can overstate four-phonon scattering.", "In its harmonic spectrum, by frozen waves, a mode at Γ or on the zone's boundary is too soft, beside the calculation's noise, to be sure of its frequency or that it's real."]}, "run_times": {"this_property": ["Drawing of randomly displaced supercells: 1 s on 4 vCPUs (AMD EPYC).", "r²SCAN single point, 58 runs: from 9 s (40 atoms, 6 k-points) to 31 s (40 atoms, 3×3×3 k-mesh) on 16 vCPUs (Intel Xeon), summing to 14 min.", "r²SCAN single point, 36 runs: from 12 s (24 atoms, 12 k-points) to 31 s (32 atoms, 2×2×2 k-mesh) on 4 vCPUs (AMD EPYC), summing to 16 min.", "r²SCAN DFPT permittivity and Born charges with their ground state (8 atoms, 64 k-points, 216-point k-mesh for the density and further k-points of its own for the field's response): 35 s on 4 vCPUs (AMD EPYC).", "phono3py and FourPhonon, phonon Boltzmann transport with three-phonon scattering and randomly sampled four-phonon processes, after a fit of force constants to given forces (8 atoms, 1,183 three-phonon q-points): 2.2 min on 16 vCPUs (Intel Xeon).", "Together these used 5.5 vCPU-hours."]}}